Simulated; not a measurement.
{"formula": "CaRhGe2", "space_group": "Cmcm", "property": "relaxed structure and formation energy", "method": {"name": "r²SCAN", "program": "dft", "known_error": "On alloys and other crystals with few anions or none in our tests, it missed measured formation enthalpies by 0.05 eV per atom and volumes by 1.5% on average. Its competing phases and elements may have used any of our builds. Put on one zero, their energies agreed within 0.13 meV per atom in nine of ten, but about one magnetic run in fifty ended in another state."}, "notes": ["A learned potential took the relaxation's first steps, and DFT finished it. No distortion of lower symmetry was looked for, except any that an order of spins or orbitals brings, so the crystal may be unstable against one.", "The hull is built from a list of measured and predicted phases of these elements, in the same method. Most of those were relaxed by a learned potential and then loosely by DFT, which in a few left the potential's cell as it was.", "In our tests the cohesive energies of 22 transition metals missed by 0.4 eV per atom on average, and a compound carries its elements' errors in proportion.", "The states at the Fermi level are averaged over about 0.1 eV.", "A label such as Ge1 counts that element's sites, in the structure's order.", "The formation energy is relative to fcc Ca, fcc Rh and diamond Ge."], "structure": {"cell": {"a": 4.391, "b": 17.567, "c": 4.102}, "sites": [["Ca", "4c", 0, 0.1063, 0.25], ["Rh", "4c", 0, 0.3217, 0.25], ["Ge", "4c", 0, 0.4586, 0.25], ["Ge", "4c", 0, 0.7541, 0.25]], "relaxed_in": "r²SCAN", "before_relaxation": {"source": "a calculated one from the Alexandria database", "space_group": "Cmcm", "cell": {"a": 4.378, "b": 17.461, "c": 4.257}, "sites": [["Ca", "4c", 0, 0.1064, 0.25], ["Rh", "4c", 0, 0.3209, 0.25], ["Ge", "4c", 0, 0.4597, 0.25], ["Ge", "4c", 0, 0.7515, 0.25]]}}, "values": {"formation_energy_eV_per_atom": -0.69, "energy_above_hull_meV_per_atom": 62, "cohesive_energy_eV_per_atom": 4.51, "band_gap_eV": 0.0, "states_at_fermi_level_per_eV_per_atom": 0.42, "unenhanced_sommerfeld_coefficient_mJ_per_K2_per_mol_of_atoms": 1.0, "density_g_per_cm3": 6.05, "volume_Å3_per_atom": 19.77, "magnetic_order": "none", "dimensions_of_bonding": 3, "is_polar": false, "nearest_neighbours_Å": {"Rh–Ge": 2.41, "Ca–Ge": 3.2}, "neighbours": {"Ca": "10 Ge (2 at 3.20, 4 at 3.21 and 4 at 3.40 Å) and 4 Rh at 3.26 Å", "Rh": "5 Ge (1 at 2.41, 2 at 2.45 and 2 at 2.50 Å) and 4 Ca at 3.26 Å", "Ge1": "1 Rh at 2.41 Å, 2 Ge at 2.51 Å and 6 Ca (4 at 3.21 and 2 at 3.40 Å)", "Ge2": "4 Rh (2 at 2.45 and 2 at 2.50 Å), 4 Ge at 3.01 Å and 4 Ca (2 at 3.20 and 2 at 3.40 Å)"}, "shortest_distances_of_other_pairs_Å": {"Rh–Rh": 3.92}, "lowest_mixture_of_other_formulas": [{"formula": "CaRh2Ge2", "space_group": "I4/mmm", "share_of_atoms": 0.625, "formation_energy_eV_per_atom": -0.867, "structure_is_from": "the Materials Project"}, {"formula": "CaGe2", "space_group": "R-3m", "share_of_atoms": 0.375, "formation_energy_eV_per_atom": -0.56, "structure_is_from": "the Materials Project"}], "energy_above_that_mixture_meV_per_atom": 62}, "notes_on_the_results": {"notes": ["Another structure of this formula, one built by analogy with a form of CaRhSn₂, in space group Cmcm too but with its atoms arranged differently, lies 27 meV per atom above the crystal.", "No lower state came from starting with parallel or opposed spins."]}, "run_times": {"relaxation_and_ground_state": ["The learned potential PET-MAD, first guess at the structure, which DFT may not use (8 atoms): 13 s on 4 vCPUs (AMD EPYC).", "r²SCAN single point, 9 runs (8 atoms): from 10 s (192 k-points, light settings) to 30 s (192 k-points, spin-polarised, light settings) on 4 vCPUs (Intel Xeon), summing to 2.5 min.", "r²SCAN single point, 4 runs (16 atoms, spin-polarised, light settings): from 15 s (96 k-points) to 46 s (144 k-points) on 16 vCPUs (Intel Xeon), summing to 94 s.", "r²SCAN relaxation, 2 runs (8 atoms): 17 s (512 k-points, 5 steps) and 28 s (280 k-points, 7 steps) on 16 vCPUs (Intel Xeon).", "r²SCAN single point with band energies (8 atoms, 270 k-points, bands at 244 k-points): 10 s on 16 vCPUs (Intel Xeon).", "Together these used 50 vCPU-minutes."]}}